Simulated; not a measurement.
{"formula": "WCoSi", "space_group": "Pnma", "property": "orbital make-up of the electronic states", "method": {"name": "r²SCAN, with Löwdin's projections of the states", "program": "our DFT code", "known_error": "In our tests on 61 crystals, our DFT code and VASP agreed within 0.05 eV on a centre and 1 point on a share nine times in ten, but another choice of orbitals often changes a share by 10 to 60% of itself, and typically moves a centre by 0.1 eV, or by 0.3 for an early metal's d and 0.7 for a metal's p."}, "notes": ["Our DFT code projects the states on free atoms' orbitals, made orthogonal by Löwdin's method, and our own script averages over energy, so counts and shares are approximate.", "A shell's centre is the mean energy of the middle 80% of its filled states, over all its element's atoms, and its marks are the means around their 10% and 90% points. Its count includes its share of the bonds, so a formally empty shell has one too.", "Energies are from the Fermi level, and states are counted down to −12 eV, or −17 for W 5d and Si 3p. A shell may have gaps between its marks, so its centre is a mean and needn't be a level. Weight in a distant band can pull a mark far out, and the centre too.", "Densities of states are of both spins, and are converged to about 5%, except beside narrow peaks and in dips. Those at the Fermi level are averaged over about 0.1 eV, so beside a steep edge they take in its tail.", "The rest of the states lies in shells that aren't named, such as most elements' outer s, or in no orbital, as between the atoms. Most metals' empty p shells aren't projected on, so their neighbours' counts and shares take in part of that weight.", "These states are calculated without spin–orbit coupling, which would split W 5d.", "The remaining notes are on the crystal's structure and ground state.", "r²SCAN puts the magnetic metals Cr, Fe and Co too low in energy beside many of their compounds, so one that has been made can seem unstable, most of all where that element is among its competing phases."], "caution": "The crystal's structure or ground state is in some doubt; see the notes after the results.", "values": {"filled_shells": {"W 5d": {"electrons_per_atom": 5.1, "centre_eV": -3.47, "lower_mark_eV": -7.1, "upper_mark_eV": -0.8}, "Co 3d": {"electrons_per_atom": 8.0, "centre_eV": -2.42, "lower_mark_eV": -4.7, "upper_mark_eV": -0.9}, "Si 3p": {"electrons_per_atom": 3.0, "centre_eV": -4.95, "lower_mark_eV": -7.5, "upper_mark_eV": -2.4}}, "states_at_the_fermi_level_per_eV_per_atom": 0.47, "mean_states_per_eV_per_atom_in_ranges_from_the_fermi_level": {"−1.5 to 0 eV": 0.74, "−0.3 to 0 eV": 0.54, "0 to 0.3 eV": 0.68, "0 to 1.5 eV": 0.7}, "shares_at_the_fermi_level_percent": {"Co 3d": 48, "W 5d": 42, "Si 3p": 6, "the rest": 4}, "states_at_the_fermi_level_per_eV_per_atom_of_its_element": {"W 5d": 0.6, "Co 3d": 0.68, "Si 3p": 0.085}}, "structure": {"cell": {"a": 6.037, "b": 3.574, "c": 6.876}, "sites": [["W", "4c", 0.0242, 0.25, 0.1681], ["Co", "4c", 0.1471, 0.25, 0.5623], ["Si", "4c", 0.2794, 0.25, 0.876]], "relaxed_in": "r²SCAN", "starting_structure": "a calculated one from the Open Quantum Materials Database"}, "ground_state": {"method": "r²SCAN", "program": "our DFT code", "energy_above_hull_meV_per_atom": 85, "magnetic_order": "antiferromagnetic", "kind_of_order_is_decided_in_this_method": false}, "notes_on_the_results": {"notes": ["Within 1.5 eV of the Fermi level the density of states, per eV and atom and averaged over about 0.1 eV, is highest (1.40) at the lower end of that range. Within 1.5 eV of the Fermi level it is lowest (0.32) at −0.70 eV.", "The remaining notes are on the crystal's structure and ground state.", "The crystal lies 85 meV per atom above another structure of this formula, one from our own calculations in space group Ama2.", "The magnetic order is undecided, since the lowest states are too close to rank with confidence. DFT often gives a metal weak moments that the real one lacks, so this one's may not be real."]}, "run_times": {"this_property": ["Our DFT code, r²SCAN single point with density of states (12 atoms, 300 k-points, 1,980-point k-mesh for the density of states, spin-polarised): 89 s on 16 vCPUs (AMD EPYC)."]}}